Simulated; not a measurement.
{"material": "CoAl(110) on TiSi₂(001) (C49 structure)", "family": "metal films on silicides and a germanide", "design": {"metal": "CoAl(110)", "substrate": "C49-TiSi2(001)"}, "interface": "CoAl(110) on TiSi₂(001) (C49 structure)", "metal_structure": "caesium chloride", "model": "A clean film on a clean face, at 0 K. It is strained to a common cell with at least six of its atoms to a layer, and never to a smaller one or a multiple of that, even where the two lattices match, so it usually meets the face at many different sites. The work of adhesion is the work to part them, or twice the metal's surface energy if that is less. The contact angle follows from it by the Young–Dupré equation.", "method": "r²SCAN+rVV10 with PAW at 450 eV, in the DFT code. The learned potential PET-MAD searched for the face's reconstruction and the film's placing, and DFT relaxed the lowest that it found, with the ceramic's lower half held and the film's outer layers rigid. There is no dipole correction. Each material's crystal and surface energy, and an insulator's band edges, were calculated once beforehand, and aren't among this design's timed runs.", "check_against_measurements": {"summary": "No measurement of wetting was found for these crystals, so the values are unchecked. On insulating oxides and halides, the same method's changes were 0.73 J/m² off, against 0.84 for predicting none.", "properties": {}}, "known_limit": "The work to part is the strained film's, while the metal's surface energy is the unstrained one. The contact angle, the cap on the work of adhesion and any interface energy therefore mix the two, and may be biased where the strain changes the film's area by over 5%, as it does in this cell. The size of that bias wasn't calculated.", "warnings": ["The film is perfectly ordered, and none of its elements is let gather at a face. Its contact angle is only formal."], "caution": "Some of these results are doubtful; see the notes after them.", "work_of_adhesion_J_per_m2": 3.35, "work_to_part_J_per_m2": 3.35, "work_to_part_before_sides_relax_J_per_m2": 4.12, "work_to_part_by_PET_MAD_J_per_m2": 3.07, "given_back_as_sides_relax_J_per_m2": {"film": 0.57, "ceramic": 0.21}, "contact_angle_degrees": 75, "metal_surface_energy_J_per_m2": 2.67, "ceramic_surface_energy_mean_of_both_faces_J_per_m2": 1.88, "first_layer_above_highest_ceramic_atom_angstrom": 1.64, "first_layer_to_nearest_ceramic_atom": {"Al–Ti": {"least_angstrom": 2.61, "mean_angstrom": 3.09, "film_atoms": 10, "film_atoms_near_the_least": 4, "near_means_within_angstrom": 0.35}, "Al–Si": {"least_angstrom": 2.4, "mean_angstrom": 2.57, "film_atoms": 10, "film_atoms_near_the_least": 10, "near_means_within_angstrom": 0.35}, "Co–Ti": {"least_angstrom": 2.28, "mean_angstrom": 2.96, "film_atoms": 10, "film_atoms_near_the_least": 2, "near_means_within_angstrom": 0.35}, "Co–Si": {"least_angstrom": 2.21, "mean_angstrom": 2.44, "film_atoms": 10, "film_atoms_near_the_least": 7, "near_means_within_angstrom": 0.35}}, "in_the_top_angstrom_of_a_cell_of_the_bare_face": "2 Si and 1 Ti", "area_angstrom2": 118.6, "film_principal_strains": [0.0479, 0.0077], "angle_as_laid_between_film_shortest_in_plane_bond_and_face_shortest_repeat_degrees": 15.3, "k_mesh": [4, 2, 1], "crystals": ["TiSi₂ is indexed in Cmcm, with a = 3.521 Å, b = 13.469 Å, c = 3.562 Å, as DFT relaxed it. It started from the Materials Project's entry mp-1077503, which PET-MAD relaxed first.", "CoAl is indexed in Pm-3m, with a = 2.818 Å, as DFT relaxed it. It started from the Materials Project's entry mp-284, which PET-MAD relaxed first."], "structure_relaxed_by_PET_MAD": {"cell_angstrom": [[-6.07, 3.407, 0.0], [-10.524, -13.628, 0.0], [0.0, 0.0, 28.11]], "elements": ["Ti", "Ti", "Ti", "Ti", "Ti", "Si", "Si", "Si", "Si", "Si", "Si", "Si", "Si", "Si", "Si", "Ti", "Ti", "Ti", "Ti", "Ti", "Si", "Si", "Si", "Si", "Si", "Si", "Si", "Si", "Si", "Si", "Ti", "Ti", "Ti", "Ti", "Ti", "Si", "Si", "Si", "Si", "Si", "Si", "Si", "Si", "Si", "Si", "Ti", "Ti", "Ti", "Ti", "Ti", "Si", "Si", "Si", "Si", "Si", "Si", "Si", "Si", "Si", "Si", "Ti", "Ti", "Ti", "Ti", "Ti", "Si", "Si", "Si", "Si", "Si", "Si", "Si", "Si", "Si", "Si", "Ti", "Ti", "Ti", "Ti", "Ti", "Si", "Si", "Si", "Si", "Si", "Si", "Si", "Si", "Si", "Si", "Al", "Al", "Al", "Al", "Al", "Al", "Al", "Al", "Al", "Al", "Co", "Co", "Co", "Co", "Co", "Co", "Co", "Co", "Co", "Co", "Al", "Al", "Al", "Al", "Al", "Al", "Al", "Al", "Al", "Al", "Co", "Co", "Co", "Co", "Co", "Co", "Co", "Co", "Co", "Co", "Al", "Al", "Al", "Al", "Al", "Al", "Al", "Al", "Al", "Al", "Co", "Co", "Co", "Co", "Co", "Co", "Co", "Co", "Co", "Co", "Al", "Al", "Al", "Al", "Al", "Al", "Al", "Al", "Al", "Al", "Co", "Co", "Co", "Co", "Co", "Co", "Co", "Co", "Co", "Co"], "positions_angstrom": [[-10.952, -9.877, 5.693], [-10.062, -6.47, 5.693], [-9.171, -3.063, 5.693], [-1.319, 0.344, 5.693], [-8.28, 0.344, 5.693], [-9.478, -12.082, 5.5], [-8.587, -8.675, 5.5], [-7.696, -5.268, 5.5], [-5.915, 1.546, 5.5], [-6.806, -1.861, 5.5], [-12.446, -7.667, 5.622], [-11.555, -4.26, 5.622], [-4.594, -4.26, 5.622], [-13.336, -11.074, 5.622], [-3.703, -0.853, 5.622], [-8.327, -10.563, 7.372], [-7.436, -7.156, 7.372], [-6.545, -3.749, 7.372], [-15.288, -10.563, 7.372], [-5.654, -0.342, 7.372], [-9.936, -8.322, 7.392], [-9.045, -4.915, 7.392], [-8.154, -1.508, 7.392], [-10.826, -11.729, 7.392], [-1.193, -1.508, 7.392], [-12.9, -9.368, 7.321], [-12.009, -5.961, 7.321], [-5.048, -5.961, 7.321], [-3.267, 0.853, 7.321], [-4.157, -2.554, 7.321], [-10.975, -9.87, 9.174], [-10.084, -6.463, 9.174], [-9.194, -3.056, 9.174], [-1.342, 0.351, 9.174], [-8.303, 0.351, 9.174], [-15.385, -8.717, 9.174], [-8.424, -8.717, 9.174], [-7.534, -5.31, 9.174], [-5.752, 1.504, 9.174], [-6.643, -1.903, 9.174], [-12.45, -7.664, 9.174], [-11.56, -4.257, 9.174], [-4.599, -4.257, 9.174], [-13.341, -11.071, 9.174], [-3.708, -0.85, 9.174], [-8.291, -10.562, 10.904], [-7.418, -7.175, 10.918], [-6.506, -3.756, 10.948], [-15.232, -10.564, 10.926], [-5.625, -0.365, 10.971], [-10.003, -8.3, 10.909], [-9.075, -4.915, 10.936], [-8.155, -1.521, 10.976], [-10.87, -11.72, 10.929], [-1.216, -1.454, 10.927], [-12.878, -9.363, 10.93], [-12.006, -5.973, 10.914], [-5.037, -5.971, 10.948], [-3.236, 0.865, 10.951], [-4.166, -2.567, 10.967], [-10.954, -9.866, 12.635], [-10.107, -6.468, 12.671], [-9.206, -3.118, 12.687], [-1.291, 0.381, 12.713], [-8.279, 0.433, 12.614], [-15.371, -8.693, 12.665], [-8.58, -8.707, 12.713], [-7.553, -5.326, 12.72], [-5.758, 1.575, 12.711], [-6.857, -1.877, 12.919], [-12.467, -7.659, 12.699], [-11.616, -4.308, 12.693], [-4.595, -4.298, 12.808], [-13.276, -11.047, 12.762], [-3.682, -0.814, 12.764], [-8.313, -10.547, 14.377], [-7.545, -7.26, 14.396], [-6.534, -3.903, 14.576], [-15.163, -10.503, 14.401], [-5.588, -0.226, 14.363], [-10.184, -8.226, 14.702], [-9.038, -4.994, 14.574], [-8.211, -0.133, 14.97], [-10.581, -11.681, 14.61], [-7.032, 1.995, 14.704], [-12.761, -9.251, 14.525], [-12.027, -5.964, 14.547], [-5.032, -6.309, 14.544], [-3.177, 0.899, 14.518], [-4.276, -2.547, 14.506], [-16.632, -2.774, 16.668], [-13.475, -6.472, 16.765], [-16.364, -6.79, 16.685], [-16.105, -10.985, 16.811], [-19.252, -7.318, 16.615], [-19.158, -11.395, 16.724], [-24.693, -12.072, 16.742], [-21.9, -11.694, 16.736], [-21.545, -15.622, 16.777], [-13.819, -2.378, 16.691], [-12.185, -4.312, 16.486], [-15.073, -4.685, 16.621], [-17.989, -4.949, 16.486], [-17.894, -9.628, 15.823], [-14.88, -8.733, 16.508], [-20.646, -9.432, 16.596], [-20.236, -13.551, 16.66], [-23.45, -9.761, 16.655], [-23.125, -13.83, 16.881], [-26.046, -14.12, 16.513], [-10.827, -4.133, 18.609], [-13.662, -4.464, 18.624], [-16.571, -4.81, 18.626], [-16.278, -8.883, 18.585], [-19.464, -5.157, 18.584], [-19.107, -9.24, 18.573], [-18.809, -13.337, 18.669], [-22.009, -9.587, 18.663], [-21.655, -13.652, 18.713], [-24.615, -14.037, 18.676], [-18.139, -2.943, 18.648], [-14.978, -6.686, 18.661], [-17.858, -6.98, 18.622], [-17.562, -11.124, 18.652], [-20.701, -7.364, 18.64], [-20.428, -11.448, 18.677], [-20.085, -15.54, 18.67], [-23.287, -11.787, 18.706], [-22.96, -15.893, 18.685], [-15.286, -2.622, 18.643], [-16.74, -2.766, 20.618], [-13.544, -6.513, 20.618], [-16.417, -6.854, 20.618], [-16.094, -10.942, 20.618], [-19.29, -7.194, 20.618], [-18.967, -11.283, 20.618], [-24.714, -11.964, 20.618], [-21.841, -11.624, 20.618], [-21.517, -15.712, 20.618], [-13.867, -2.425, 20.618], [-12.269, -4.299, 20.618], [-15.142, -4.639, 20.618], [-18.016, -4.98, 20.618], [-17.692, -9.068, 20.618], [-14.819, -8.728, 20.618], [-20.566, -9.409, 20.618], [-20.242, -13.497, 20.618], [-23.439, -9.75, 20.618], [-23.116, -13.838, 20.618], [-25.989, -14.179, 20.618], [-10.832, -4.128, 22.61], [-13.705, -4.469, 22.61], [-16.579, -4.81, 22.61], [-16.255, -8.898, 22.61], [-19.452, -5.15, 22.61], [-19.129, -9.239, 22.61], [-18.806, -13.327, 22.61], [-22.002, -9.579, 22.61], [-21.679, -13.668, 22.61], [-24.552, -14.008, 22.61], [-18.177, -2.936, 22.61], [-14.98, -6.684, 22.61], [-17.854, -7.024, 22.61], [-17.53, -11.112, 22.61], [-20.727, -7.365, 22.61], [-20.404, -11.453, 22.61], [-20.081, -15.542, 22.61], [-23.277, -11.794, 22.61], [-22.954, -15.882, 22.61], [-15.304, -2.595, 22.61]]}, "structure_relaxed_by_DFT": {"cell_angstrom": [[-6.07, 3.407, 0.0], [-10.524, -13.628, 0.0], [0.0, 0.0, 28.11]], "elements": ["Ti", "Ti", "Ti", "Ti", "Ti", "Si", "Si", "Si", "Si", "Si", "Si", "Si", "Si", "Si", "Si", "Ti", "Ti", "Ti", "Ti", "Ti", "Si", "Si", "Si", "Si", "Si", "Si", "Si", "Si", "Si", "Si", "Ti", "Ti", "Ti", "Ti", "Ti", "Si", "Si", "Si", "Si", "Si", "Si", "Si", "Si", "Si", "Si", "Ti", "Ti", "Ti", "Ti", "Ti", "Si", "Si", "Si", "Si", "Si", "Si", "Si", "Si", "Si", "Si", "Ti", "Ti", "Ti", "Ti", "Ti", "Si", "Si", "Si", "Si", "Si", "Si", "Si", "Si", "Si", "Si", "Ti", "Ti", "Ti", "Ti", "Ti", "Si", "Si", "Si", "Si", "Si", "Si", "Si", "Si", "Si", "Si", "Al", "Al", "Al", "Al", "Al", "Al", "Al", "Al", "Al", "Al", "Co", "Co", "Co", "Co", "Co", "Co", "Co", "Co", "Co", "Co", "Al", "Al", "Al", "Al", "Al", "Al", "Al", "Al", "Al", "Al", "Co", "Co", "Co", "Co", "Co", "Co", "Co", "Co", "Co", "Co", "Al", "Al", "Al", "Al", "Al", "Al", "Al", "Al", "Al", "Al", "Co", "Co", "Co", "Co", "Co", "Co", "Co", "Co", "Co", "Co", "Al", "Al", "Al", "Al", "Al", "Al", "Al", "Al", "Al", "Al", "Co", "Co", "Co", "Co", "Co", "Co", "Co", "Co", "Co", "Co"], "positions_angstrom": [[-10.952, -9.877, 5.693], [-10.062, -6.47, 5.693], [-9.171, -3.063, 5.693], [-1.319, 0.344, 5.693], [-8.28, 0.344, 5.693], [-9.478, -12.082, 5.5], [-8.587, -8.675, 5.5], [-7.696, -5.268, 5.5], [-5.915, 1.546, 5.5], [-6.806, -1.861, 5.5], [-12.446, -7.667, 5.622], [-11.555, -4.26, 5.622], [-4.594, -4.26, 5.622], [-13.336, -11.074, 5.622], [-3.703, -0.853, 5.622], [-8.327, -10.563, 7.372], [-7.436, -7.156, 7.372], [-6.545, -3.749, 7.372], [-15.288, -10.563, 7.372], [-5.654, -0.342, 7.372], [-9.936, -8.322, 7.392], [-9.045, -4.915, 7.392], [-8.154, -1.508, 7.392], [-10.826, -11.729, 7.392], [-1.193, -1.508, 7.392], [-12.9, -9.368, 7.321], [-12.009, -5.961, 7.321], [-5.048, -5.961, 7.321], [-3.267, 0.853, 7.321], [-4.157, -2.554, 7.321], [-10.975, -9.87, 9.174], [-10.084, -6.463, 9.174], [-9.194, -3.056, 9.174], [-1.342, 0.351, 9.174], [-8.303, 0.351, 9.174], [-15.385, -8.717, 9.174], [-8.424, -8.717, 9.174], [-7.534, -5.31, 9.174], [-5.752, 1.504, 9.174], [-6.643, -1.903, 9.174], [-12.45, -7.664, 9.174], [-11.56, -4.257, 9.174], [-4.599, -4.257, 9.174], [-13.341, -11.071, 9.174], [-3.708, -0.85, 9.174], [-8.31, -10.564, 10.931], [-7.424, -7.168, 10.94], [-6.521, -3.758, 10.973], [-15.238, -10.562, 10.947], [-5.63, -0.358, 10.996], [-9.986, -8.309, 10.924], [-9.063, -4.915, 10.946], [-8.145, -1.524, 10.99], [-10.849, -11.717, 10.943], [-1.192, -1.458, 10.933], [-12.872, -9.374, 10.95], [-12.007, -5.975, 10.927], [-5.03, -5.969, 10.968], [-3.23, 0.86, 10.963], [-4.167, -2.563, 10.98], [-10.955, -9.865, 12.699], [-10.105, -6.47, 12.693], [-9.193, -3.122, 12.74], [-1.278, 0.377, 12.746], [-8.276, 0.446, 12.64], [-15.372, -8.696, 12.693], [-8.574, -8.703, 12.735], [-7.548, -5.325, 12.731], [-5.747, 1.568, 12.717], [-6.858, -1.891, 12.941], [-12.471, -7.656, 12.722], [-11.607, -4.314, 12.715], [-4.581, -4.298, 12.833], [-13.26, -11.049, 12.806], [-3.682, -0.814, 12.794], [-8.323, -10.543, 14.388], [-7.525, -7.238, 14.393], [-6.533, -3.938, 14.606], [-15.174, -10.519, 14.418], [-5.585, -0.221, 14.396], [-10.137, -8.261, 14.678], [-9.029, -5.036, 14.56], [-8.215, -0.098, 14.976], [-10.624, -11.698, 14.605], [-7.03, 2.023, 14.7], [-12.787, -9.237, 14.563], [-12.037, -5.973, 14.531], [-5.047, -6.311, 14.572], [-3.17, 0.903, 14.553], [-4.278, -2.549, 14.521], [-16.64, -2.788, 16.644], [-13.456, -6.476, 16.764], [-16.362, -6.816, 16.664], [-16.104, -11.015, 16.808], [-19.239, -7.353, 16.611], [-19.15, -11.409, 16.73], [-24.686, -12.072, 16.726], [-21.891, -11.71, 16.738], [-21.563, -15.603, 16.78], [-13.834, -2.383, 16.68], [-12.189, -4.323, 16.507], [-15.073, -4.706, 16.612], [-17.991, -4.964, 16.508], [-17.892, -9.63, 15.884], [-14.837, -8.759, 16.492], [-20.663, -9.452, 16.616], [-20.22, -13.554, 16.666], [-23.446, -9.792, 16.663], [-23.133, -13.83, 16.86], [-26.082, -14.089, 16.44], [-10.824, -4.141, 18.584], [-13.66, -4.48, 18.607], [-16.566, -4.829, 18.604], [-16.274, -8.897, 18.56], [-19.447, -5.173, 18.572], [-19.106, -9.252, 18.554], [-18.808, -13.352, 18.662], [-22.008, -9.596, 18.658], [-21.66, -13.662, 18.695], [-24.623, -14.046, 18.646], [-18.124, -2.955, 18.636], [-14.978, -6.715, 18.63], [-17.849, -6.999, 18.611], [-17.57, -11.136, 18.626], [-20.693, -7.366, 18.614], [-20.43, -11.465, 18.663], [-20.085, -15.553, 18.643], [-23.288, -11.79, 18.689], [-22.967, -15.902, 18.665], [-15.288, -2.635, 18.618], [-16.74, -2.775, 20.593], [-13.543, -6.522, 20.593], [-16.417, -6.863, 20.593], [-16.093, -10.951, 20.593], [-19.29, -7.204, 20.593], [-18.967, -11.292, 20.593], [-24.714, -11.973, 20.593], [-21.84, -11.633, 20.593], [-21.517, -15.721, 20.593], [-13.867, -2.434, 20.593], [-12.268, -4.308, 20.593], [-15.142, -4.648, 20.593], [-18.015, -4.989, 20.593], [-17.692, -9.078, 20.593], [-14.818, -8.737, 20.593], [-20.565, -9.418, 20.593], [-20.242, -13.506, 20.593], [-23.439, -9.759, 20.593], [-23.115, -13.847, 20.593], [-25.989, -14.188, 20.593], [-10.832, -4.138, 22.585], [-13.705, -4.478, 22.585], [-16.578, -4.819, 22.585], [-16.255, -8.907, 22.585], [-19.452, -5.16, 22.585], [-19.129, -9.248, 22.585], [-18.805, -13.336, 22.585], [-22.002, -9.588, 22.585], [-21.679, -13.677, 22.585], [-24.552, -14.018, 22.585], [-18.177, -2.945, 22.585], [-14.98, -6.693, 22.585], [-17.854, -7.033, 22.585], [-17.53, -11.122, 22.585], [-20.727, -7.374, 22.585], [-20.404, -11.462, 22.585], [-20.08, -15.551, 22.585], [-23.277, -11.803, 22.585], [-22.954, -15.891, 22.585], [-15.303, -2.604, 22.585]]}, "notes_on_the_results": {"warnings": ["The ceramic's top, from which the height is taken, is at its highest Si, and 0.35 Å above the bare face's. Of the atoms in its outer 1 Å, 1 of 10 Si has risen by 0.35 Å and 1 of 5 Ti has risen by 0.18 Å. The rest have kept their heights within 0.1 Å."]}, "run_times": ["search of a film's placings with PET-MAD (170 atoms): 269 s on 16 vCPUs (AMD EPYC).", "r²SCAN+rVV10 relaxation of a slab, 5 runs (80 to 170 atoms): 55 to 990 s each on 16 vCPUs (AMD EPYC, Intel Xeon)."]}